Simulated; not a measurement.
{"formula": "FeNi3", "space_group": "Pm-3m", "property": "the elastic constants, and the bulk, shear and Young's moduli, in a hybrid", "method": {"name": "small strains in a hybrid, starting from the crystal as relaxed in PBE0", "program": "dft", "run_in": "PBE0", "in_general": "The crystal is strained slightly along each independent direction, in the hybrid that relaxed it and its own magnetic order. Each cell's atoms are relaxed on a coarse k-mesh, and r²SCAN's change of stress on a fine one corrects for that, except in a magnetic or correlated insulator, or where a strain nearly closes r²SCAN's gap. The moduli are Hill's means at 0 K. The DFT code relaxes the crystal and each strained cell's atoms, and gives the stresses. Our own scripts combine them and fit the constants.", "caveats": ["The DFT code strained the relaxed crystal in PBE0. Its largest moment is 3.56 μB. Its stresses are corrected for a coarse k-mesh by runs of r²SCAN."]}, "caution": "Some of these results are doubtful; see the notes after them.", "values": {"bulk_modulus_in_GPa": 186, "shear_modulus_in_GPa": 101, "Young's_modulus_in_GPa": 257}, "structure": {"cell": {"a": 3.556}, "sites": [["Fe", "1a", 0, 0, 0], ["Ni", "3c", 0, 0.5, 0.5]], "relaxed_in": "PBE0", "starting_structure": "a measured one from the Crystallography Open Database"}, "notes_on_the_results": {"notes": ["The DFT code strained the relaxed crystal in PBE0. Its largest moment is 3.56 μB. Its stresses are corrected for a coarse k-mesh by runs of r²SCAN. r²SCAN has next to no gap there, so that correction is rough. With unscreened exchange a metal's shear constants may be further off. HSE06 is poor for d metals. In a magnetic alloy or element, PBE0 has several states of the d orbitals, and one of lower symmetry may lie below this one. In our tests in HSE06 one did in four of eight such metals, by 0.04 to 0.21 eV per atom.", "Elastic constants in GPa (atoms relaxed under strains of about 2%): C₁₁ = 260, C₁₂ = 149, C₄₄ = 152.", "A polycrystal, by Hill's mean: bulk modulus 186 GPa, shear modulus 101 GPa, Young's modulus 257 GPa, Poisson's ratio 0.27.", "With 686 k-points on the coarse mesh in place of 500, the bulk and shear moduli are 187 and 110 GPa, and single strains' stiffnesses move by up to 21%.", "Held at the hybrid's lattice and not its own, and with its atoms relaxed, r²SCAN gives a bulk modulus of 176 GPa and a shear modulus of 94.3 GPa."], "on_the_method": {"caveats": ["With 686 k-points on the coarse mesh in place of 500, the bulk and shear moduli are 187 and 110 GPa, and single strains' stiffnesses move by up to 21%.", "r²SCAN has next to no gap there, so that correction is rough. With unscreened exchange a metal's shear constants may be further off. HSE06 is poor for d metals. In a magnetic alloy or element, PBE0 has several states of the d orbitals, and one of lower symmetry may lie below this one. In our tests in HSE06 one did in four of eight such metals, by 0.04 to 0.21 eV per atom."]}}, "run_times": {"this_calculation": ["r²SCAN relaxation in a fixed cell for the elastic constants, 3 runs (4 atoms, 21×21×21 k-mesh, spin-polarised, 1 step): 39 to 95 s each on 16 vCPUs, summing to 3.6 min.", "PBE0 relaxation in a fixed cell for the elastic constants, 3 runs (4 atoms, 500 k-points, spin-polarised, 1 step): 30 s to 3.2 min each on 16 vCPUs, summing to 6.2 min.", "r²SCAN single point for the elastic constants, 6 runs (4 atoms, spin-polarised): from 12 s (500 k-points) to 85 s (21×21×21 k-mesh) on 4 vCPUs (Intel Xeon), summing to 3.9 min.", "r²SCAN single point for the elastic constants, 2 runs (4 atoms, 21×21×21 k-mesh, spin-polarised): 37 to 85 s each on 16 vCPUs.", "PBE0 single point for the elastic constants, 2 runs (4 atoms, 686 k-points, spin-polarised): 5.7 to 8.7 min each on 16 vCPUs.", "Together these used 7.3 vCPU-hours."]}}